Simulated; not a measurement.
{"formula": "La3Ni2P2N3", "space_group": "I4/mmm", "property": "surface energy and work function", "of": {"face": "(1 0 3)", "terminations": ["La, with Ni at 0.40 Å beneath it as cut", "La, with La at 0.44 Å and Ni at 0.84 Å beneath it as cut"]}, "method": {"name": "r²SCAN on a slab", "program": "dft", "known_error": "In our r²SCAN tests, work functions were 0.2 eV too low on average and up to 0.7 (37 faces of 16 crystals), and five elements' mean surface energies within 21% of measurement; compounds' are untested."}, "notes": ["The slab has no spin, so any moment that Ni would take up at the face is left out.", "The surface stress is rough: in our test on one face of a metal, it went from 0.8 to 1.9 N/m with the mesh and the thickness.", "The cut breaks 15.2 La–La (3.77 to 3.80 Å), 15.2 La–N (2.47 to 2.69 Å), 13.0 La–Ni (3.31 Å), 8.7 La–P (3.10 Å), 4.3 Ni–Ni (2.69 Å) and 4.3 Ni–P (2.24 Å) bonds per nm², for the two new faces together.", "The slab's two sides differ, so its energy and stress are their means, and any pair of numbers is in the order of the terminations.", "The slab is bare and stoichiometric. A learned potential (PET-OMat) chose its cut and starting positions, from which r²SCAN relaxed it, with its middle held. A reconstruction may have been missed, and no other thickness was tried."], "structure": {"cell": {"a": 3.803, "c": 21.396}, "sites": [["La", "2a", 0, 0, 0], ["La", "4e", 0, 0, 0.3766], ["Ni", "4d", 0, 0.5, 0.25], ["P", "4e", 0, 0, 0.1951], ["N", "2b", 0, 0, 0.5], ["N", "4e", 0, 0, 0.1152]], "relaxed_in": "r²SCAN", "starting_structure": "a guess, made by putting other elements into another crystal's structure, and relaxing or resizing it with learned potentials", "slab": {"atoms": 40, "thickness_A": 13.4, "surface_cell": {"a": 3.8, "b": 12.27, "gamma": 98.9}}}, "values": {"mean_surface_energy_J_per_m2": 1.61, "work_function_eV": [2.7, 3.13], "mean_tensile_surface_stress_averaged_over_directions_N_per_m": 0.1, "outer_atoms_move_out_from_slab_middle_A": [{"La": -0.23}, {"La": -0.23}]}, "ground_state": {"method": "r²SCAN", "program": "dft", "energy_above_hull_meV_per_atom": 0, "magnetic_order": "none"}, "notes_on_the_results": {"notes": ["Another cut of this face gives 1.59 J/m²."]}, "run_times": {"this_property": ["The learned potential PET-OMat, first guess at the structure, which DFT may not use (10 atoms): 7 s on 4 vCPUs (Intel Xeon).", "The learned potential PET-OMat, screening and relaxations of candidate slabs, 3 runs (at most 112 atoms): from 52 s (1 face) to 5.3 min (14 faces) on 16 vCPUs, summing to 7.5 min.", "r²SCAN relaxation in a fixed cell (10 atoms, 100 k-points, cell with vacuum, 5 steps): 26 s on 4 vCPUs (AMD EPYC).", "r²SCAN relaxation in a fixed cell, 5 runs (cell with vacuum): from 1.8 min (30 atoms, 40 k-points, 6 steps) to 4.4 min (60 atoms, 20 k-points, 9 steps) on 16 vCPUs, summing to 12 min.", "r²SCAN single point (10 atoms, 225 k-points, cell with vacuum): 23 s on 4 vCPUs (AMD EPYC).", "r²SCAN single point, 10 runs: from 31 s (10 atoms, 1,575 k-points) to 2.8 min (80 atoms, 40 k-points, cell with vacuum) on 16 vCPUs (AMD EPYC), summing to 15 min.", "Together these used 9.2 vCPU-hours.", "These runs were for 6 cuts of its faces together."]}}